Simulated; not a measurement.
{"formula": "Sr5Sn2As6", "space_group": "Pbam", "property": "spin–orbit splittings at the band edges", "method": {"name": "r²SCAN with spin–orbit coupling", "program": "dft", "known_error": "In our tests on 11 semiconductors with no atom heavier than tellurium, r²SCAN's split-off energies were typically 5% under the measured ones (in Carrier and Wei, arXiv:cond-mat/0403409), while its gaps are usually too narrow, and its spin splittings have had only one test against measurement (Sakano et al., arXiv:1205.3005)."}, "notes": ["The bands, and so the gap, were made self-consistent with spin–orbit coupling, with no atom moved.", "The crystal has an inversion, which with time reversal keeps every level twofold, so no band's spins are split.", "Coordinates of k are in the reciprocal axes of the conventional cell."], "caution": "The crystal's structure or ground state is in some doubt; see the notes after the results.", "values": {"r²SCAN_gap_without_the_coupling_eV": 0.41, "r²SCAN_gap_with_the_coupling_eV": 0.4, "valence_top_at": "near k = (0.02, 0.44, 0)", "conduction_bottom_at": "Γ", "valence_spin_splitting_meV": 0, "valence_spin_splitting_coefficient_α_eV_Å": 0, "conduction_spin_splitting_meV": 0, "conduction_spin_splitting_coefficient_α_eV_Å": 0}, "structure": {"cell": {"a": 12.466, "b": 14.123, "c": 4.248}, "sites": [["Sr", "2a", 0, 0, 0], ["Sr", "4g", 0.1213, 0.2417, 0], ["Sr", "4g", 0.1293, 0.5681, 0], ["Sn", "4h", 0.2143, 0.8955, 0.5], ["As", "4g", 0.1315, 0.8039, 0], ["As", "4h", 0.0768, 0.397, 0.5], ["As", "4h", 0.1702, 0.0774, 0.5]], "relaxed_in": "r²SCAN+rVV10", "starting_structure": "a measured one from the Crystallography Open Database"}, "ground_state": {"method": "r²SCAN+rVV10", "program": "dft", "energy_above_hull_meV_per_atom": 0, "magnetic_order": "none"}, "notes_on_the_results": {"notes": ["Without the coupling, neither edge is a threefold level that lies clear of the other bands, so no split-off energy is given.", "The remaining notes are on the crystal's structure and ground state.", "In r²SCAN+rVV10, a gap as narrow as this crystal's is often half the real one, or less."]}, "run_times": {"this_property": ["r²SCAN single point (26 atoms, 12 k-points): 24 s on 4 vCPUs (AMD EPYC).", "r²SCAN single point (26 atoms, 81 k-points): 21 s on 16 vCPUs (AMD EPYC).", "r²SCAN single point with band energies, 3 runs (26 atoms, 32 k-points): from 16 s (bands at 7 k-points) to 49 s (bands at 71 k-points) on 16 vCPUs (AMD EPYC), summing to 88 s.", "r²SCAN+SOC single point with band energies (26 atoms, 24 k-points, with a search for the band edges over many further k-points): 59 s on 16 vCPUs (AMD EPYC).", "Together these used 46 vCPU-minutes."]}}